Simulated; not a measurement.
{"formula": "KNaNdTaO5", "space_group": "P4/nmm", "property": "point defect", "of": {"defect": "Ba on K's site"}, "method": {"name": "r²SCAN supercell at one k-point, searched from several starting structures in PBEsol, relaxed in VASP, given its energies by single points in our DFT code, corrected for its size, and set against HSE06's band edges", "program": "VASP 6.6.1 for the supercells' structures, with our DFT code for their energies, our DFT code for the band edges and the permittivity, and pydefect 0.10.1 for the correction", "known_error": "Twenty donors' levels were 0.15 eV from measured ones on average, but the seven deeper than 0.1 eV were 0.4 off and the worst 1.4; formation energies were 0.5 eV off for Schottky and Frenkel pairs, nearly all in halides, and a like calculation of neutral oxygen vacancies was 0.8 eV off. All those tests but the oxygen vacancies' had VASP's energies for the supercells, and not our DFT code's. The cells weren't relaxed again in our DFT code, which would usually change the energies only slightly."}, "notes": ["Charges from +1 to −1 were calculated, in a supercell of 72 atoms whose images lie 11.5 Å apart. There, at one mean-value k-point, away from Γ, VASP relaxed eleven defect structures with PBEsol, and then, with r²SCAN, the best at each charge that the defect held. A relaxation stops, often at its first step in the second functional, once it is predicted to gain under 4 meV more in the first or 8 meV in the second, and that gain is counted. One that runs out of steps may have up to 50 meV left. The size correction (after Kumagai and Oba) uses a static permittivity of 11.9 to 12.9 by axis.", "Only the nearest neighbours are listed, so longer bonds may be left out. In such a compound of Ta, HSE06's gap may be too wide as well as too narrow, and the levels' depths err with it. The edges' error also passes into the formation energies of charged states, and of those with a shallow or localised carrier.", "The remaining notes are on the crystal's structure and ground state.", "Nd is calculated as trivalent, with its 4f electrons held in the core, so their moment and levels are left out. Its PAW file is pslibrary's, regenerated with an added f projector that was set by agreement with VASP.", "The gap in r²SCAN is usually too narrow, but the 4f levels that are left out, above all Pr's and Tb's, can really lie inside a wide gap, and make the real one narrower still.", "The ground state's values with spin–orbit coupling are our DFT code's without it, plus the changes that VASP finds in r²SCAN, since our DFT code can't add it with our PAW files that hold 4f electrons in the core."], "caution": "Some of these results are doubtful; see the notes after them.", "structure": {"origin_choice": 2, "cell": {"a": 5.742, "c": 8.246}, "sites": [["K", "2a", 0.75, 0.25, 0], ["Na", "2c", 0.25, 0.25, 0.2409], ["Nd", "2b", 0.75, 0.25, 0.5], ["Ta", "2c", 0.25, 0.25, 0.7431], ["O", "2c", 0.25, 0.25, 0.9664], ["O", "8j", 0.0201, 0.0201, 0.6726]], "relaxed_in": "r²SCAN", "starting_structure": "a calculated one from the Materials Project"}, "values": {"host_band_gap_eV": 4.97, "stable_charges": [1, 0], "further_charges_may_be_stable": true, "transition_levels": [{"charges": "+1/0", "above_valence_band_eV": null, "below_conduction_band_eV": null}], "formation_energy_with_fermi_level_at_valence_band_top_eV": {"+1": -3.37, "0": null}, "formation_energy_with_fermi_level_in_mid_gap_eV": -0.88, "growth_for_these_energies": {"favours_the_defect": "most", "chemical_potentials_from_elements_at_0_K_eV": {"Ba": -1.0, "K": -0.02}, "in_equilibrium_with": ["elemental Na", "elemental Ta", "solid Na₃TaO₄ (structure by analogy)", "solid Nd₂O₃ from the Materials Project", "solid Ba₂NdTaO₆ from the Materials Project"]}, "unpaired_electrons": {"+1": 0, "0": 1}}, "ground_state": {"method": "r²SCAN", "program": "our DFT code", "energy_above_hull_meV_per_atom": 0, "magnetic_order_without_4f_moments": "none"}, "notes_on_the_results": {"notes": ["Aligned by the mean electrostatic potential, HSE06's valence-band top lies 0.72 eV below r²SCAN's, and its conduction-band bottom 0.30 eV above r²SCAN's, whose gap is 3.95 eV with the supercell's settings. These values leave out spin–orbit coupling, which hardly changes the ground state's gap. The 4f electrons of Nd are held in the core, so any band edge, level or trapping that they would bring is left out. Unless it is said below, a deep level stays put while those edges move, so its depth changes by that edge's shift.", "The formation energies and levels are from single points in our DFT code with r²SCAN, at the same k-point, on the structures that VASP relaxed: the perfect cell's and the defect's at a charge of +1, and also as the trapped electron distorts it. The elements' energies are our DFT code's too, as the chemical potentials are. The structures, the spins, the orbitals that decide which states count and the relaxation that follows a capture are VASP's. So are r²SCAN's own gap and band edges above. Our DFT code holds the 4f electrons of Nd in the core too, with an f projector that was set by agreement with VASP.", "It isn't known whether the defect can turn negative.", "At a charge of +1, it has 12 O at 2.76 to 3.58 Å and 4 Na at 3.43 to 3.66 Å, where K had 12 O at 2.88 to 3.38 Å and 4 Na at 3.49 Å. At a charge of 0 the defect has the localised electron. 33% of its orbital is on one Ta, with 9% on one Nd and 22% in all on three O nearby. The Ta's 5 bonds to O, of 1.86 to 1.96 Å, change by between −0.01 and +0.06 Å.", "The following capture's numbers are only for information, and aren't settled, since the energy of one of its two charges isn't. At a charge of 0 the defect can capture a hole from the valence-band top, which frees 4.25 eV. The atoms then move, by 2.9 amu^½ Å in mass-weighted distance, and give 1.11 eV to phonons, so the emission peaks at 3.13 eV. Of that relaxation, 0.39 eV is the correction for the cell's size, mostly for the ions' polarisation beyond it. The motion and its forces are only those within the cell. By the forces that set off that motion, the phonons' mean energy is 57 meV, and so the Huang–Rhys factor is 20. That makes the band 0.59 eV wide at half its height in the cold, and 0.66 eV at 300 K. The two states' parabolas cross 2.2 eV up, which is the classical barrier to capture without light. Any error in HSE06's gap passes into these energies.", "At a charge of −1 the extra electrons spread widely from each of the search's usual starting structures that settled in PBEsol, whose conduction band lies too low. So four distorted starting structures were relaxed again at a k-point where that band lies 0.46 eV higher. None gave a settled structure with those electrons localised in the gap. A DX centre isn't ruled out.", "At a charge of 0 the electron is loosely trapped. In our tests such ones came out up to 1.1 eV deeper than in HSE06, so that charge's energy and levels aren't settled.", "These numbers aren't settled, and are only for information. With the Fermi level at the valence-band top, the formation energy came out at 0.88 eV at a charge of 0. A localised carrier's energy is from an orbital of the distorted cell without it, and moves with its band edge from r²SCAN to HSE06. Counted from the valence-band top, the runs put the level (+1/0) at 4.25 eV.", "O₂ is taken as no richer than at 1000 K and 1 bar, and all else is at 0 K. With the Fermi level less than 3.37 eV above the valence-band top its energy is below zero, so it would form until it had pushed the Fermi level back."]}, "run_times": {"this_property": ["Our DFT code, r²SCAN single point (18 atoms, 36 k-points): 5 s on 4 vCPUs (AMD EPYC).", "Our DFT code, HSE06 single point (18 atoms, 32 k-points): 19 s on 16 vCPUs (AMD EPYC).", "Our DFT code, r²SCAN single point with band energies (18 atoms, 64 k-points, bands at 4 k-points): 15 s on 4 vCPUs (Intel Xeon).", "Our DFT code, r²SCAN DFPT Γ-point phonons, permittivity and Born charges with their ground state (18 atoms, 36 k-points): 2.6 min on 16 vCPUs (AMD EPYC).", "pydefect, finite-size charge corrections, 19 runs: 2 to 4 s each on 4 vCPUs, summing to 50 s.", "Our DFT code, r²SCAN single point, 3 runs (72 atoms, 1 k-point): from 17 s to 20 s (charged cell) on 16 vCPUs (Intel Xeon), summing to 55 s.", "Our DFT code, r²SCAN single point with band energies (18 atoms, 64 k-points, bands at 14 k-points): 15 s on 16 vCPUs (Intel Xeon).", "Its runs, timed or not, include those on the perfect crystal, and any on an element, but not those behind its hull of competing phases."]}}